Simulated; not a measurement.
{"formula": "Ca3Mo2O7", "space_group": "Cc", "property": "surface energy and band edges", "of": {"face": "(1 1 0)", "terminations": ["O (out of CaO), with Ca (out of CaO) at 0.72 Å and MoO3 at 1.16 Å beneath it as cut", "O (out of CaO), with Ca (out of CaO) at 0.76 Å and MoO2 at 1.17 Å beneath it as cut"]}, "method": {"name": "r²SCAN+U (U = 2.7 eV on Mo) on a slab, with HSE06 for the band edges that are marked so", "program": "dft", "known_error": "Magnets with a gap are untested, and on ten faces of other crystals ionisation energies were on average 0.8 eV too low in r²SCAN and 0.4 eV off in HSE06, and up to 1.7 and 1.1 too low. No slab in those tests had a U."}, "notes": ["Those differ slightly, which adds to the error of any difference between the runs, and can by itself fail a check.", "The slab was started in the crystal's magnetic order, and no other was tried at the face.", "The band edges are the crystal's own, and leave out the face's states in the gap, which either side may hold.", "The moments are sizes, for each element's outermost atoms, however deep those lie. Each is within a sphere whose radius is about 0.4 of its atom's shortest bond, so a change in that bond at the face changes the value by that alone.", "The cut isn't flat, but goes round some atoms.", "The cut breaks 13.9 Ca–O (2.27 to 2.57 Å) and 7.0 Mo–O (2.01 to 2.09 Å) bonds per nm², for the two new faces together.", "The slab's two sides differ, so its energy and stress are their means, and any pair of numbers is in the order of the terminations.", "The slab is bare and stoichiometric. A learned potential (PET-OMat) chose its cut and starting positions, from which r²SCAN+U relaxed it, with its middle held. A reconstruction may have been missed.", "The remaining notes are on the crystal's structure and ground state.", "The gap in r²SCAN+U may be too narrow, but a U on Mo or W can also open a gap in a crystal that is really a metal.", "r²SCAN+U can choose the wrong magnetic order, or give one to a crystal that really has none.", "With a U, an order of the d orbitals can distort a crystal far more than it really does."], "caution": "Some of these results are doubtful; see the notes after them.", "values": {"mean_surface_energy_J_per_m2": 1.26, "ionisation_energy_eV": [3.98, 3.96], "electron_affinity_eV": [2.5, 2.48], "ionisation_energy_hse06_eV": [3.91, 3.88], "electron_affinity_hse06_eV": [2.25, 2.22], "filled_surface_states_above_valence_top_eV": 0.14, "mean_tensile_surface_stress_averaged_over_directions_N_per_m": 0.6, "outer_atoms_move_out_from_slab_middle_A": [{"O": -0.29}, {"O": -0.3}], "moment_within_spheres_of_topmost_atoms_μB": [{"Mo": 0.91}, {"Mo": 0.9}], "their_moment_within_spheres_in_the_crystal_μB": [{"Mo": 1.05}, {"Mo": 1.05}]}, "structure": {"cell": {"a": 19.339, "b": 5.528, "c": 5.706, "beta": 90.16}, "sites": [["Ca", "4a", 0, 0.2342, 0], ["Ca", "4a", 0.1889, 0.2415, 0.8916], ["Ca", "4a", 0.3114, 0.2576, 0.3885], ["Mo", "4a", 0.1005, 0.2522, 0.4461], ["Mo", "4a", 0.3992, 0.2481, 0.9427], ["O", "4a", 0.0812, 0.0447, 0.7514], ["O", "4a", 0.1186, 0.4552, 0.1451], ["O", "4a", 0.1999, 0.164, 0.4788], ["O", "4a", 0.3001, 0.3379, 0.9808], ["O", "4a", 0.38, 0.0535, 0.6549], ["O", "4a", 0.4205, 0.4451, 0.2356], ["O", "4a", 0.4997, 0.1581, 0.9169]], "relaxed_in": "r²SCAN+U (U = 2.7 eV on Mo)", "starting_structure": "a calculated one from the Materials Project", "slab": {"atoms": 72, "thickness_A": 15.9, "surface_cell": {"a": 5.71, "b": 10.06, "gamma": 89.8}}}, "ground_state": {"method": "r²SCAN+U", "program": "dft", "energy_above_hull_meV_per_atom": 10, "magnetic_order": "antiferromagnetic"}, "notes_on_the_results": {"notes": ["In HSE06 the crystal and the slab may have their open shells in different states, so its band edges are less sure.", "The surface stress isn't converged with thickness: a thinner slab gives 0.9 N/m.", "In the slab's middle, the orbitals that have a U started from the crystal's own filling. Near its faces they went on from a thinner slab's, which had started from that too. The free atoms were slightly shaken. Some or all of the outer Mo ions ended in another filling than the crystal's. The outer ions' other fillings weren't searched, and one may lie lower.", "The remaining notes are on the crystal's structure and ground state.", "The crystal's relaxation began in space group Cmc2_1 with 24 atoms in the primitive cell, and didn't keep that symmetry."]}, "run_times": {"this_property": ["The learned potential PET-OMat, first guess at the structure, which DFT may not use (24 atoms): 16 s on 4 vCPUs (AMD EPYC).", "The learned potential PET-OMat, screening and relaxations of candidate slabs, 4 runs: from 3.0 min (at most 200 atoms, 1 face) to 6.5 min (at most 96 atoms, 15 faces) on 16 vCPUs, summing to 17 min.", "r²SCAN+U single point, 17 runs (spin-polarised): from 23 s (24 atoms, 40 k-points) to 6.3 min (144 atoms, 9 k-points, cell with vacuum) on 16 vCPUs (AMD EPYC), summing to 31 min.", "r²SCAN+U single point, 3 runs (spin-polarised): from 8.4 min (48 atoms, 360 k-points) to 70 min (144 atoms, 30 k-points, cell with vacuum) on 32 vCPUs, summing to 89 min.", "r²SCAN+U relaxation in a fixed cell, 9 runs (spin-polarised): from 31 s (24 atoms, 40 k-points, 6 steps) to 8.3 min (96 atoms, 4 k-points, cell with vacuum, 11 steps) on 16 vCPUs (AMD EPYC), summing to 28 min.", "r²SCAN+U single point with band energies, 4 runs (spin-polarised): from 19 s (24 atoms, 25 k-points, bands at 1 k-point) to 14 min (144 atoms, 9 k-points, bands at 14 k-points, cell with vacuum) on 16 vCPUs (AMD EPYC), summing to 24 min.", "HSE06 single point with band energies (24 atoms, 25 k-points, bands at 4 k-points, spin-polarised): 2.1 min on 16 vCPUs (AMD EPYC).", "PBEsol+U single point, 2 runs (24 atoms, 15 k-points, spin-polarised): 17 s each on 4 vCPUs (AMD EPYC).", "PBEsol+U search for the lowest filling of the orbitals (24 atoms, 15 k-points, spin-polarised, light settings): 85 s on 4 vCPUs (AMD EPYC).", "HSE06 single point with band energies (24 atoms, 25 k-points, bands at 5 k-points, spin-polarised): 8.0 min on 16 vCPUs (AMD EPYC).", "HSE06 single point, 2 runs (48 atoms, spin-polarised, cell with vacuum): 38 min (9 k-points) and 78 min (6 k-points) on 16 vCPUs.", "r²SCAN+U single point (72 atoms, 8 k-points, spin-polarised, cell with vacuum): 8.8 min on 16 vCPUs (AMD EPYC).", "r²SCAN+U single point (144 atoms, 4 k-points, spin-polarised, cell with vacuum): 12 min on 32 vCPUs (AMD EPYC).", "HSE06 single point, unfinished (96 atoms, 4 k-points, spin-polarised, cell with vacuum): 10 h on 32 vCPUs (AMD EPYC).", "Together these used 436 vCPU-hours.", "These runs were for 4 cuts of its faces together."]}}